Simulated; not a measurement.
{"formula": "Fe2Ni8Sn", "space_group": "C2/m", "property": "band gap", "method": {"name": "HSE06, without phonons or spin–orbit coupling", "program": "dft", "known_error": "In our tests HSE06 closed several narrow gaps, of up to 0.3 eV, and an optical one of 0.75 eV. A zero can also be false where the real crystal has a lower symmetry."}, "notes": ["The remaining notes are on the crystal's structure and ground state.", "r²SCAN puts the magnetic metals Cr, Fe and Co too low in energy beside many of their compounds, so one that has been made can seem unstable, most of all where that element is among its competing phases.", "r²SCAN can give a metal moments that are too large, or that the real one lacks, and can choose the wrong order."], "values": {"band_gap_eV": 0.0}, "structure": {"cell": {"a": 12.897, "b": 3.6, "c": 5.697, "beta": 105.81}, "sites": [["Fe", "4i", 0.2742, 0, 0.352], ["Ni", "4i", 0.0951, 0, 0.4669], ["Ni", "4i", 0.1852, 0, 0.9104], ["Ni", "4i", 0.3547, 0, 0.801], ["Ni", "4i", 0.4522, 0, 0.2857], ["Sn", "2a", 0, 0, 0]], "relaxed_in": "r²SCAN", "starting_structure": "a calculated one from the Alexandria database"}, "ground_state": {"method": "r²SCAN", "program": "dft", "energy_above_hull_meV_per_atom": 78, "band_gap_eV": 0.0, "band_gap_with_spin_orbit_eV": 0.0, "magnetic_order": "ferromagnetic"}, "notes_on_the_results": {"notes": ["Neither spin has a gap at the Fermi level in HSE06."]}, "run_times": {"this_property": ["HSE06 single point with band energies (11 atoms, 135 k-points, bands at 17 k-points, spin-polarised): 1.8 min on 16 vCPUs (Intel Xeon).", "HSE06 single point (11 atoms, 135 k-points, spin-polarised): 47 s on 16 vCPUs (AMD EPYC).", "Together these used 41 vCPU-minutes."]}}